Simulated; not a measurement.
{"formula": "FeNb4S8", "space_group": "P6_3/mmc", "property": "magnetic moments under pressure", "method": {"name": "r²SCAN, from cells of slightly less and more volume with the shape and atoms relaxed, at 0 K", "program": "dft", "known_error": "In our tests of r²SCAN on three strongly magnetic metals, the net moment's fall with pressure was within 12% of the measured one in two of them, but three times too small in YFe₂, and in 29 crystals whose d ln m/d ln V was 1 or more, another meta-GGA found no magnetic order in half, and typically differed by a factor of two in the rest."}, "notes": ["The remaining notes are on the crystal's structure and ground state.", "Without a U, r²SCAN can turn an insulating sulfide or selenide with moments into a metal, as r²SCAN did GaV₄S₈ in our tests, though most such metals had no gap in HSE06 either.", "r²SCAN can give a metal moments that are too large, or that the real one lacks, and can choose the wrong order."], "caution": "The crystal's structure or ground state is in some doubt; see the notes after the results.", "structure": {"cell": {"a": 6.707, "c": 12.121}, "sites": [["Fe", "2a", 0, 0, 0], ["Nb", "2b", 0, 0, 0.25], ["Nb", "6h", 0.4946, 0.9892, 0.25], ["S", "4f", "1/3", "2/3", 0.1196], ["S", "12k", 0.1676, 0.3352, 0.6221]], "relaxed_in": "r²SCAN", "starting_structure": "a calculated one from the Materials Project"}, "values": {"log_moment_slope_with_log_volume": 0.12, "hydrostatic_bulk_modulus_GPa": 76.7}, "ground_state": {"method": "r²SCAN", "program": "dft", "energy_above_hull_meV_per_atom": 0, "magnetic_order": "antiferromagnetic"}, "notes_on_the_results": {"notes": ["With 2% less and more volume (steps of 0.02 in ln V), and the shape and atoms relaxed, in the same magnetic order, the pressure changes by +1.61 and −1.46 GPa, which is a bulk modulus of 76.7 GPa. Each 1% of volume changes a by 0.23% and c by 0.55%.", "The integral of the spin density's size, which is 0.34 μB per atom, changes by −0.32% when squeezed and by +0.17% when stretched, so d ln m/d ln V is 0.12.", "The remaining notes are on the crystal's structure and ground state.", "Learned potentials relaxed some other structures of this formula and put them higher, and DFT didn't calculate them, so one may still be lower."]}, "run_times": {"this_property": ["r²SCAN relaxation in a fixed cell, 6 runs (52 atoms, 90 k-points, spin-polarised): from 2.2 min (2 steps) to 5.2 min (5 steps) on 16 vCPUs (AMD EPYC), summing to 21 min."]}}